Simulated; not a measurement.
{"formula": "K", "space_group": "Im-3m", "property": "the elastic constants, and the bulk, shear and Young's moduli", "method": {"name": "small strains, starting from the crystal as relaxed in r²SCAN+D4", "program": "our DFT code", "run_in": "r²SCAN+D4", "as_run": ["Our DFT code strained the relaxed crystal, in r²SCAN+D4."], "in_general": "The cell is strained slightly along each independent direction, its atoms are relaxed, and the elastic constants are read from the stresses, in the ground state's own method and magnetic order. The moduli are Hill's means for a dense polycrystal at 0 K. They say how a perfect crystal gives at first, and nothing of when it yields or breaks. Our DFT code, VASP or ABINIT gives the forces and stresses, and our own scripts fit the constants to them. Outside our DFT code they also relax the atoms, and they correct VASP's stress for its cutoff."}, "notes": ["Our DFT code strained the relaxed crystal, in r²SCAN+D4."], "caution": "Some of these results are doubtful; see the notes after them.", "structure": {"cell": {"a": 5.326}, "sites": [["K", "2a", 0, 0, 0]], "relaxed_in": "r²SCAN+D4", "starting_structure": "a measured one from the Crystallography Open Database"}, "values": {"bulk_modulus_in_GPa": 4, "shear_modulus_in_GPa": 1, "Young's_modulus_in_GPa": 3}, "notes_on_the_results": {"notes": ["Elastic constants in GPa (atoms relaxed under strains of about 2%): C₁₁ = 4.1, C₁₂ = 3.2, C₄₄ = 2.6.", "A polycrystal, by Hill's mean: bulk modulus 3.5 GPa, shear modulus 1.3 GPa, Young's modulus 3.5 GPa, Poisson's ratio 0.34. The crystal is so anisotropic that the mean is only a rough guide, since Reuss's and Voigt's bounds put the shear modulus between 0.8 and 1.8 GPa.", "A scan of these strained cells with the program dftd4 found no sharp step in D4."]}, "run_times": {"this_calculation": ["Our DFT code, r²SCAN+D4 relaxation in a fixed cell for the elastic constants, 2 runs (1 atom, 18×18×18 k-mesh, 1 step): 5 to 6 s each on 16 vCPUs (AMD EPYC).", "Our DFT code, r²SCAN+D4 relaxation in a fixed cell for the elastic constants (1 atom, 18×18×18 k-mesh, 1 step): 3 s on 4 vCPUs (AMD EPYC).", "dftd4, D4 dispersion coefficients under strain (1 atom): 1 s on 4 vCPUs (Intel Xeon).", "Together these used 3.2 vCPU-minutes."]}}